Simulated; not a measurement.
{"series": "exchange with a surface group, as the face changes (reaction: AsH₂C(CH₃)₃(g) + CH₃* → AsHC(CH₃)₃* + CH₄(g); crystal: InP; cover of the other sites: none; other atom's group: H; at a surface In atom)", "what_changes": "the face", "about": "These values are gathered from the members' own records, and the series may have further members that aren't given here. A pair of members is compared in the methods that have both. The methods disagree on it if two put it in opposite orders, each by more than any stated margin, and it's otherwise too close to tell if one is within that margin. Signs are counted likewise. A percentage is null where the mean size is within the margin. Agreement between methods doesn't show that they're right.", "quantities": [{"quantity": "the barrier from the lowest earlier minimum on the surface to the saddle, in eV"}, {"quantity": "the largest rise on the whole way from the reactants to the products, any desorption included, in eV"}, {"quantity": "the saddle's energy from the gas, in eV"}, {"quantity": "the adsorption energy, in eV", "methods_and_checks": ["Plane-wave PAW DFT on slabs in the DFT code, with no zero-point terms. A learned potential proposed the structures, r²SCAN+rVV10 converged them, and any other method is a single point on those. This sort of step hasn't been checked against measurements. Where 17 of our saddles' energies from the gas were set against experiments, mostly for small molecules on silicon and metals, r²SCAN+rVV10 was off by 0.38 eV on average (70% of their mean size), and too low in 16. On the same structures the error was 0.30 eV (55%) in rev-vdW-DF2, 0.28 eV (51%) in RPBE. RPBE has no dispersion term, so can put a state that dispersion binds, as it does a large adsorbed molecule, far too high. The methods' agreement is therefore also counted without it."], "members": [{"member": "(001)-2×4 with mixed dimers", "note": "Its own record lists a doubt.", "r²SCAN+rVV10": -0.88, "HSE06-D3(BJ)": -1.09, "rev-vdW-DF2": -0.72, "RPBE": 0.07}, {"member": "(110)", "r²SCAN+rVV10": -1.08, "HSE06-D3(BJ)": -1.32, "rev-vdW-DF2": -0.9, "RPBE": -0.1, "ωB97M-V": -1.15}, {"member": "(111)A-2×2", "r²SCAN+rVV10": -0.84, "HSE06-D3(BJ)": -1.04, "rev-vdW-DF2": -0.7, "RPBE": -0.02, "ωB97M-V": -0.89}], "agreement": {"margin": 0.03, "all methods but RPBE": {"on_each_member's_sign": {"agree": 3, "disagree": 0}, "on_each_pair's_order": {"agree": 2, "disagree": 0, "too_close_to_tell": 1}}, "all methods": {"on_each_member's_sign": {"agree": 1, "disagree": 1, "too_close_to_tell": 1}, "on_each_pair's_order": {"agree": 2, "disagree": 1}}, "HSE06-D3(BJ) against r²SCAN+rVV10": {"on_each_member's_sign": {"agree": 3, "disagree": 0}, "on_each_pair's_order": {"agree": 3, "disagree": 0}, "mean_difference": -0.217, "mean_absolute_difference_as_percent_of_the_mean_size": 23.2, "mean_absolute_difference_in_changes_between_members_as_percent_of_their_mean_size": 16.7}, "rev-vdW-DF2 against r²SCAN+rVV10": {"on_each_member's_sign": {"agree": 3, "disagree": 0}, "on_each_pair's_order": {"agree": 2, "disagree": 0, "too_close_to_tell": 1}, "mean_difference": 0.16, "mean_absolute_difference_as_percent_of_the_mean_size": 17.1, "mean_absolute_difference_in_changes_between_members_as_percent_of_their_mean_size": 16.7}, "ωB97M-V against r²SCAN+rVV10": {"on_each_member's_sign": {"agree": 2, "disagree": 0}, "on_each_pair's_order": {"agree": 1, "disagree": 0}, "mean_difference": -0.06, "mean_absolute_difference_as_percent_of_the_mean_size": 6.2, "mean_absolute_difference_in_changes_between_members_as_percent_of_their_mean_size": 8.3}, "RPBE against r²SCAN+rVV10": {"on_each_member's_sign": {"agree": 1, "disagree": 1, "too_close_to_tell": 1}, "on_each_pair's_order": {"agree": 2, "disagree": 1}, "mean_difference": 0.917, "mean_absolute_difference_as_percent_of_the_mean_size": 98.2, "mean_absolute_difference_in_changes_between_members_as_percent_of_their_mean_size": 66.7}}}, {"quantity": "the reaction energy, in eV", "methods_and_checks": ["Plane-wave PAW DFT on slabs in the DFT code, with no zero-point terms. A learned potential proposed the structures, r²SCAN+rVV10 converged them, and any other method is a single point on those. This sort of step hasn't been checked against measurements. Where 17 of our saddles' energies from the gas were set against experiments, mostly for small molecules on silicon and metals, r²SCAN+rVV10 was off by 0.38 eV on average (70% of their mean size), and too low in 16. On the same structures the error was 0.30 eV (55%) in rev-vdW-DF2, 0.28 eV (51%) in RPBE. RPBE has no dispersion term, so can put a state that dispersion binds, as it does a large adsorbed molecule, far too high. The methods' agreement is therefore also counted without it."], "members": [{"member": "(001)-2×4 with mixed dimers", "note": "Its own record lists a doubt.", "r²SCAN+rVV10": -1.27, "HSE06-D3(BJ)": -1.51, "rev-vdW-DF2": -1.18, "RPBE": -0.49}, {"member": "(110)", "r²SCAN+rVV10": -1.21, "HSE06-D3(BJ)": -1.37, "rev-vdW-DF2": -1.19, "RPBE": -0.81, "ωB97M-V": -1.2}, {"member": "(111)A-2×2", "r²SCAN+rVV10": -1.24, "HSE06-D3(BJ)": -1.38, "rev-vdW-DF2": -1.2, "RPBE": -0.83, "ωB97M-V": -1.22}], "agreement": {"margin": 0.03, "all methods but RPBE": {"on_each_member's_sign": {"agree": 3, "disagree": 0}, "on_each_pair's_order": {"agree": 0, "disagree": 0, "too_close_to_tell": 3}}, "all methods": {"on_each_member's_sign": {"agree": 3, "disagree": 0}, "on_each_pair's_order": {"agree": 0, "disagree": 2, "too_close_to_tell": 1}}, "HSE06-D3(BJ) against r²SCAN+rVV10": {"on_each_member's_sign": {"agree": 3, "disagree": 0}, "on_each_pair's_order": {"agree": 1, "disagree": 0, "too_close_to_tell": 2}, "mean_difference": -0.18, "mean_absolute_difference_as_percent_of_the_mean_size": 14.5, "mean_absolute_difference_in_changes_between_members_as_percent_of_their_mean_size": 166.7}, "rev-vdW-DF2 against r²SCAN+rVV10": {"on_each_member's_sign": {"agree": 3, "disagree": 0}, "on_each_pair's_order": {"agree": 0, "disagree": 0, "too_close_to_tell": 3}, "mean_difference": 0.05, "mean_absolute_difference_as_percent_of_the_mean_size": 4.0, "mean_absolute_difference_in_changes_between_members_as_percent_of_their_mean_size": 116.7}, "ωB97M-V against r²SCAN+rVV10": {"on_each_member's_sign": {"agree": 2, "disagree": 0}, "on_each_pair's_order": {"agree": 0, "disagree": 0, "too_close_to_tell": 1}, "mean_difference": 0.015, "mean_absolute_difference_as_percent_of_the_mean_size": 1.2, "mean_absolute_difference_in_changes_between_members_as_percent_of_their_mean_size": 33.3}, "RPBE against r²SCAN+rVV10": {"on_each_member's_sign": {"agree": 3, "disagree": 0}, "on_each_pair's_order": {"agree": 0, "disagree": 1, "too_close_to_tell": 2}, "mean_difference": 0.53, "mean_absolute_difference_as_percent_of_the_mean_size": 42.7, "mean_absolute_difference_in_changes_between_members_as_percent_of_their_mean_size": 633.3}}}]}